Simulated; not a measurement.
{"series": "Core levels after adsorption of pyridine on monoclinic ZrO₂(-111)", "what_changes": "how the surface is ended", "about": "These values are gathered from the members' own records, and the series may have further members that aren't given here. A pair of members is compared in the methods that have both. The methods disagree on it if two put it in opposite orders, each by more than any stated margin, and it's otherwise too close to tell if one is within that margin. Signs are counted likewise. A percentage is null where the mean size is within the margin. Agreement between methods doesn't show that they're right.", "quantities": [{"quantity": "N 1s binding energy from the clean face's vacuum level, in eV", "methods_and_checks": ["Plane-wave PAW DFT in VASP 6.6.1, as the difference of total energies with and without a core hole, corrected on a surface for the hole's periodic images. Each functional takes the same structure, which r²SCAN+rVV10 in our DFT code relaxed, mostly from a learned potential's proposal. Each element's binding energies are tied to one measured line, so the functionals' agreement on their size shows little, and it's their changes between members that test them. The runs have a frozen core, and on our test molecules r²SCAN's 2p shifts of Al, Si, P and S were on average 6 to 7% larger than all-electron PySCF's, by up to 0.6 eV, and some metals' were off by as large a share or more. A small shift whose initial- and final-state parts nearly cancel can be off by a larger one. A member with unlike atoms of an element gives the sort that its note names. Unless the quantity names an element, that atom can be of another element from one member to the next, as the one that binds comes first. Outside metals each face has its own zero, its vacuum level, so a change of binding energy between faces includes that of their potentials, and spectra wouldn't show it as it stands. Members can differ in their site and coverage, and their own records have the known errors."], "members": [{"member": "bare monoclinic ZrO₂(-111)", "note": "1s of N in pyridine, bonded to 2 C, and to Zr of the surface; its sort is unchecked against measurements", "r²SCAN": 405.14, "HSE06": 405.24, "PBEsol": 405.2}, {"member": "hydroxylated monoclinic ZrO₂(-111), with 4.5 bridging OH per nm²", "note": "1s of N in pyridine, bonded to 2 C, and to Zr of the surface; its sort is unchecked against measurements", "r²SCAN": 404.51, "HSE06": 404.58, "PBEsol": 404.57}], "agreement": {"margin": 0.1, "all methods": {"on_each_member's_sign": {"agree": 2, "disagree": 0}, "on_each_pair's_order": {"agree": 1, "disagree": 0}}, "HSE06 against r²SCAN": {"on_each_member's_sign": {"agree": 2, "disagree": 0}, "on_each_pair's_order": {"agree": 1, "disagree": 0}, "mean_difference": 0.085, "mean_absolute_difference_as_percent_of_the_mean_size": 0.0, "mean_absolute_difference_in_changes_between_members_as_percent_of_their_mean_size": 4.8}, "PBEsol against r²SCAN": {"on_each_member's_sign": {"agree": 2, "disagree": 0}, "on_each_pair's_order": {"agree": 1, "disagree": 0}, "mean_difference": 0.06, "mean_absolute_difference_as_percent_of_the_mean_size": 0.0, "mean_absolute_difference_in_changes_between_members_as_percent_of_their_mean_size": 0.0}}}, {"quantity": "shift from free pyridine's N bonded to 2 C, in eV", "methods_and_checks": ["Plane-wave PAW DFT in VASP 6.6.1, as the difference of total energies with and without a core hole, corrected on a surface for the hole's periodic images. Each functional takes the same structure, which r²SCAN+rVV10 in our DFT code relaxed, mostly from a learned potential's proposal. Each element's binding energies are tied to one measured line, so the functionals' agreement on their size shows little, and it's their changes between members that test them. The runs have a frozen core, and on our test molecules r²SCAN's 2p shifts of Al, Si, P and S were on average 6 to 7% larger than all-electron PySCF's, by up to 0.6 eV, and some metals' were off by as large a share or more. A small shift whose initial- and final-state parts nearly cancel can be off by a larger one. A member with unlike atoms of an element gives the sort that its note names. Unless the quantity names an element, that atom can be of another element from one member to the next, as the one that binds comes first. Outside metals each face has its own zero, its vacuum level, so a change of binding energy between faces includes that of their potentials, and spectra wouldn't show it as it stands. Members can differ in their site and coverage, and their own records have the known errors."], "members": [{"member": "bare monoclinic ZrO₂(-111)", "note": "1s of N in pyridine, bonded to 2 C, and to Zr of the surface; counted from free pyridine's N bonded to 2 C; its sort is unchecked against measurements", "r²SCAN": 0.56, "HSE06": 0.63, "PBEsol": 0.52}, {"member": "hydroxylated monoclinic ZrO₂(-111), with 4.5 bridging OH per nm²", "note": "1s of N in pyridine, bonded to 2 C, and to Zr of the surface; counted from free pyridine's N bonded to 2 C; its sort is unchecked against measurements", "r²SCAN": -0.08, "HSE06": -0.04, "PBEsol": -0.12}], "agreement": {"margin": 0.1, "all methods": {"on_each_member's_sign": {"agree": 1, "disagree": 0, "too_close_to_tell": 1}, "on_each_pair's_order": {"agree": 1, "disagree": 0}}, "HSE06 against r²SCAN": {"on_each_member's_sign": {"agree": 1, "disagree": 0, "too_close_to_tell": 1}, "on_each_pair's_order": {"agree": 1, "disagree": 0}, "mean_difference": 0.055, "mean_absolute_difference_as_percent_of_the_mean_size": 17.2, "mean_absolute_difference_in_changes_between_members_as_percent_of_their_mean_size": 4.7}, "PBEsol against r²SCAN": {"on_each_member's_sign": {"agree": 1, "disagree": 0, "too_close_to_tell": 1}, "on_each_pair's_order": {"agree": 1, "disagree": 0}, "mean_difference": -0.04, "mean_absolute_difference_as_percent_of_the_mean_size": 12.5, "mean_absolute_difference_in_changes_between_members_as_percent_of_their_mean_size": 0.0}}}, {"quantity": "C 1s binding energy from the clean face's vacuum level, in eV", "methods_and_checks": ["Plane-wave PAW DFT in VASP 6.6.1, as the difference of total energies with and without a core hole, corrected on a surface for the hole's periodic images. Each functional takes the same structure, which r²SCAN+rVV10 in our DFT code relaxed, mostly from a learned potential's proposal. Each element's binding energies are tied to one measured line, so the functionals' agreement on their size shows little, and it's their changes between members that test them. The runs have a frozen core, and on our test molecules r²SCAN's 2p shifts of Al, Si, P and S were on average 6 to 7% larger than all-electron PySCF's, by up to 0.6 eV, and some metals' were off by as large a share or more. A small shift whose initial- and final-state parts nearly cancel can be off by a larger one. A member with unlike atoms of an element gives the sort that its note names. Unless the quantity names an element, that atom can be of another element from one member to the next, as the one that binds comes first. Outside metals each face has its own zero, its vacuum level, so a change of binding energy between faces includes that of their potentials, and spectra wouldn't show it as it stands. Members can differ in their site and coverage, and their own records have the known errors."], "members": [{"member": "bare monoclinic ZrO₂(-111)", "note": "1s of C in pyridine, bonded to H, N and C; its sort is unchecked against measurements", "r²SCAN": 291.33, "HSE06": 291.45, "PBEsol": 291.3}, {"member": "hydroxylated monoclinic ZrO₂(-111), with 4.5 bridging OH per nm²", "note": "1s of C in pyridine, bonded to H, N and C; its sort is unchecked against measurements", "r²SCAN": 290.72, "HSE06": 290.82, "PBEsol": 290.71}], "agreement": {"margin": 0.1, "all methods": {"on_each_member's_sign": {"agree": 2, "disagree": 0}, "on_each_pair's_order": {"agree": 1, "disagree": 0}}, "HSE06 against r²SCAN": {"on_each_member's_sign": {"agree": 2, "disagree": 0}, "on_each_pair's_order": {"agree": 1, "disagree": 0}, "mean_difference": 0.11, "mean_absolute_difference_as_percent_of_the_mean_size": 0.0, "mean_absolute_difference_in_changes_between_members_as_percent_of_their_mean_size": 3.3}, "PBEsol against r²SCAN": {"on_each_member's_sign": {"agree": 2, "disagree": 0}, "on_each_pair's_order": {"agree": 1, "disagree": 0}, "mean_difference": -0.02, "mean_absolute_difference_as_percent_of_the_mean_size": 0.0, "mean_absolute_difference_in_changes_between_members_as_percent_of_their_mean_size": 3.3}}}, {"quantity": "shift from free pyridine's C bonded to H, N and C, in eV", "methods_and_checks": ["Plane-wave PAW DFT in VASP 6.6.1, as the difference of total energies with and without a core hole, corrected on a surface for the hole's periodic images. Each functional takes the same structure, which r²SCAN+rVV10 in our DFT code relaxed, mostly from a learned potential's proposal. Each element's binding energies are tied to one measured line, so the functionals' agreement on their size shows little, and it's their changes between members that test them. The runs have a frozen core, and on our test molecules r²SCAN's 2p shifts of Al, Si, P and S were on average 6 to 7% larger than all-electron PySCF's, by up to 0.6 eV, and some metals' were off by as large a share or more. A small shift whose initial- and final-state parts nearly cancel can be off by a larger one. A member with unlike atoms of an element gives the sort that its note names. Unless the quantity names an element, that atom can be of another element from one member to the next, as the one that binds comes first. Outside metals each face has its own zero, its vacuum level, so a change of binding energy between faces includes that of their potentials, and spectra wouldn't show it as it stands. Members can differ in their site and coverage, and their own records have the known errors."], "members": [{"member": "bare monoclinic ZrO₂(-111)", "note": "1s of C in pyridine, bonded to H, N and C; counted from free pyridine's C bonded to H, N and C; its sort is unchecked against measurements", "r²SCAN": -0.01, "HSE06": 0.05, "PBEsol": -0.09}, {"member": "hydroxylated monoclinic ZrO₂(-111), with 4.5 bridging OH per nm²", "note": "1s of C in pyridine, bonded to H, N and C; counted from free pyridine's C bonded to H, N and C; its sort is unchecked against measurements", "r²SCAN": -0.62, "HSE06": -0.58, "PBEsol": -0.69}], "agreement": {"margin": 0.1, "all methods": {"on_each_member's_sign": {"agree": 1, "disagree": 0, "too_close_to_tell": 1}, "on_each_pair's_order": {"agree": 1, "disagree": 0}}, "HSE06 against r²SCAN": {"on_each_member's_sign": {"agree": 1, "disagree": 0, "too_close_to_tell": 1}, "on_each_pair's_order": {"agree": 1, "disagree": 0}, "mean_difference": 0.05, "mean_absolute_difference_as_percent_of_the_mean_size": 15.9, "mean_absolute_difference_in_changes_between_members_as_percent_of_their_mean_size": 3.3}, "PBEsol against r²SCAN": {"on_each_member's_sign": {"agree": 1, "disagree": 0, "too_close_to_tell": 1}, "on_each_pair's_order": {"agree": 1, "disagree": 0}, "mean_difference": -0.075, "mean_absolute_difference_as_percent_of_the_mean_size": 23.8, "mean_absolute_difference_in_changes_between_members_as_percent_of_their_mean_size": 1.6}}}, {"quantity": "shift from free pyridine's C bonded to H and 2 C, in eV", "methods_and_checks": ["Plane-wave PAW DFT in VASP 6.6.1, as the difference of total energies with and without a core hole, corrected on a surface for the hole's periodic images. Each functional takes the same structure, which r²SCAN+rVV10 in our DFT code relaxed, mostly from a learned potential's proposal. Each element's binding energies are tied to one measured line, so the functionals' agreement on their size shows little, and it's their changes between members that test them. The runs have a frozen core, and on our test molecules r²SCAN's 2p shifts of Al, Si, P and S were on average 6 to 7% larger than all-electron PySCF's, by up to 0.6 eV, and some metals' were off by as large a share or more. A small shift whose initial- and final-state parts nearly cancel can be off by a larger one. A member with unlike atoms of an element gives the sort that its note names. Unless the quantity names an element, that atom can be of another element from one member to the next, as the one that binds comes first. Outside metals each face has its own zero, its vacuum level, so a change of binding energy between faces includes that of their potentials, and spectra wouldn't show it as it stands. Members can differ in their site and coverage, and their own records have the known errors."], "members": [{"member": "bare monoclinic ZrO₂(-111)", "note": "1s of C in pyridine, bonded to H and 2 C; counted from free pyridine's C bonded to H and 2 C (the one at 290.70 eV in r²SCAN, 1.39 and 1.39 Å from its heavy neighbours); its sort is unchecked against measurements. Of its like atoms that share a line, only the one with the hole gives the shift. They differ in the gas, so a step to another member can include a change of atom.", "r²SCAN": 0.11, "HSE06": 0.15, "PBEsol": 0.04}, {"member": "hydroxylated monoclinic ZrO₂(-111), with 4.5 bridging OH per nm²", "note": "1s of C in pyridine, bonded to H and 2 C; counted from free pyridine's C bonded to H and 2 C (the one at 290.70 eV in r²SCAN, 1.39 and 1.39 Å from its heavy neighbours); its sort is unchecked against measurements. Of its like atoms that share a line, only the one with the hole gives the shift. They differ in the gas, so a step to another member can include a change of atom.", "r²SCAN": -0.34, "HSE06": -0.32, "PBEsol": -0.41}], "agreement": {"margin": 0.1, "all methods": {"on_each_member's_sign": {"agree": 1, "disagree": 0, "too_close_to_tell": 1}, "on_each_pair's_order": {"agree": 1, "disagree": 0}}, "HSE06 against r²SCAN": {"on_each_member's_sign": {"agree": 2, "disagree": 0}, "on_each_pair's_order": {"agree": 1, "disagree": 0}, "mean_difference": 0.03, "mean_absolute_difference_as_percent_of_the_mean_size": 13.3, "mean_absolute_difference_in_changes_between_members_as_percent_of_their_mean_size": 4.4}, "PBEsol against r²SCAN": {"on_each_member's_sign": {"agree": 1, "disagree": 0, "too_close_to_tell": 1}, "on_each_pair's_order": {"agree": 1, "disagree": 0}, "mean_difference": -0.07, "mean_absolute_difference_as_percent_of_the_mean_size": 31.1, "mean_absolute_difference_in_changes_between_members_as_percent_of_their_mean_size": 0.0}}}, {"quantity": "shift from the substrate's own line, of a surface atom that the species has changed, in eV", "methods_and_checks": ["Plane-wave PAW DFT in VASP 6.6.1, as the difference of total energies with and without a core hole, corrected on a surface for the hole's periodic images. Each functional takes the same structure, which r²SCAN+rVV10 in our DFT code relaxed, mostly from a learned potential's proposal. Each element's binding energies are tied to one measured line, so the functionals' agreement on their size shows little, and it's their changes between members that test them. The runs have a frozen core, and on our test molecules r²SCAN's 2p shifts of Al, Si, P and S were on average 6 to 7% larger than all-electron PySCF's, by up to 0.6 eV, and some metals' were off by as large a share or more. A small shift whose initial- and final-state parts nearly cancel can be off by a larger one. A member with unlike atoms of an element gives the sort that its note names. Unless the quantity names an element, that atom can be of another element from one member to the next, as the one that binds comes first. Outside metals each face has its own zero, its vacuum level, so a change of binding energy between faces includes that of their potentials, and spectra wouldn't show it as it stands. Members can differ in their site and coverage, and their own records have the known errors."], "members": [{"member": "bare monoclinic ZrO₂(-111)", "note": "3d5/2 of surface Zr bonded to 6 O, and to N of the species; its sort is unchecked against measurements", "r²SCAN": -0.01, "HSE06": 0.0, "PBEsol": -0.03}, {"member": "hydroxylated monoclinic ZrO₂(-111), with 4.5 bridging OH per nm²", "note": "3d5/2 of surface Zr bonded to 6 O, and to N of the species; its sort is unchecked against measurements", "r²SCAN": -0.21, "HSE06": -0.22, "PBEsol": -0.2}], "agreement": {"margin": 0.1, "all methods": {"on_each_member's_sign": {"agree": 1, "disagree": 0, "too_close_to_tell": 1}, "on_each_pair's_order": {"agree": 1, "disagree": 0}}, "HSE06 against r²SCAN": {"on_each_member's_sign": {"agree": 1, "disagree": 0, "too_close_to_tell": 1}, "on_each_pair's_order": {"agree": 1, "disagree": 0}, "mean_difference": 0.0, "mean_absolute_difference_as_percent_of_the_mean_size": 9.1, "mean_absolute_difference_in_changes_between_members_as_percent_of_their_mean_size": 10.0}, "PBEsol against r²SCAN": {"on_each_member's_sign": {"agree": 1, "disagree": 0, "too_close_to_tell": 1}, "on_each_pair's_order": {"agree": 1, "disagree": 0}, "mean_difference": -0.005, "mean_absolute_difference_as_percent_of_the_mean_size": 13.6, "mean_absolute_difference_in_changes_between_members_as_percent_of_their_mean_size": 15.0}}}]}